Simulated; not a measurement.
{"property": "migration barrier of a dopant or an impurity", "host": "InGaAs2", "host_structure": "ordered zinc-blende", "guest": "Fe", "defect": "interstitial Fe", "charge": 1, "unpaired_electrons": 3, "choice_of_charge": "A rough first look in r²SCAN tried the charges +2, +1 and 0. This one was taken as the lowest of those over part of the gap. It needn't be the stable one at a given Fermi level.", "definition": "The highest point of the lowest path that was found on which the guest can travel without end in at least one direction, counted from the defect's lowest form (a form is a relaxed local minimum), at a fixed charge and spin. As for diffusion in equilibrium, the path needn't pass through that form, though a guest that starts there has to get out of it first. The guest may take a host atom's site while that atom stays beside it (within 3.3 Å for the lowest form, unless the path has a lower one, and about 4.7 Å on the way, or 0.3 Å more in the larger cell). It leaves out the energy to form the defect, and any trapping at others.", "method": "Plane-wave PAW DFT in our DFT code, on the host's r²SCAN lattice, with the supercell fixed and all atoms free. Forms were relaxed from many starts and joined by climbing-image elastic bands, in r²SCAN at 420 eV, in 64 sites with 2×2×2 k-points. The search then went on from its low forms and hops in 144 sites with one mean-value k-point. In all it took 106 relaxations and 34 bands in r²SCAN. r²SCAN's barrier is from single points on the deciding structures, at 520 eV with 2×2×2 k-points. HSE06's adds to each of those the change from r²SCAN to HSE06 in the 64-site cell, where both relaxed the forms and the bands. HSE06 had no search of its own. The number of unpaired electrons was held, and a path on which it changes could be lower. A charged cell has a uniform background, and no correction, which would nearly cancel in a barrier. There is no zero-point, thermal, spin–orbit or added dispersion term.", "known_errors": "Against measured barriers of interstitials, r²SCAN missed 13 in covalent semiconductors, mostly silicon, by 0.11 eV on average (at worst 0.75 too low); 5 of H, Li and He in TiO₂, SnO₂ and In₂O₃ by 0.42 eV on average (at worst 1.15 too low); and 10 loosely measured ones, most in nitrides, by 0.43 eV on average (at worst 1.15 too low). HSE06 did about as well. None was of a halogen or in HfO₂, ZrO₂ or Al₂O₃, and a measured barrier can include trapping or be along a harder direction. The search can miss a lower form or path. A second one, with other random starts and twice the effort, moved 3 of 97 barriers by over 0.1 eV. VASP, on the same structures, came within 0.02 eV of 18 r²SCAN barriers of closed-shell defects in hosts with a gap, on average, and 0.11 at worst.", "doubts": ["Some of these results are doubtful; see the notes after them."], "migration_barrier_eV": {"r2SCAN": 0.35, "HSE06": 0.34}, "r2SCAN_barrier_is_for_travel": "within the (0 0 1) plane", "directions": {"about": "These are r²SCAN's as relaxed, and those by extent count from form A. Directions and planes are in the conventional cell, and stand for their equivalents, which together may span more dimensions than one path does. All but the lowest had a lighter search, and so are upper bounds.", "r2SCAN_barriers_by_extent_of_travel_eV": {"within the (0 0 1) plane": 0.34, "in all three dimensions": 0.52}}, "path": {"about": "Structures and energies here are r²SCAN's as relaxed, before the final single points, and energies count from form A. A letter stands for all of a form's copies by symmetry, and a hop may be taken either way. Up to five of the lowest forms are listed, with those on the path. Other atoms than those named may lie well off their sites.", "forms": {"A": {"r2SCAN_energy_eV": 0.0, "is": "Fe between the sites. Nearest to the guest are 2 As at 2.37 to 2.38 Å, 1 Ga at 2.43 Å and 2 As at 2.83 Å."}, "B": {"r2SCAN_energy_eV": 0.04, "is": "Fe between the sites. Nearest to the guest are 3 As at 2.42 to 2.45 Å, 2 Ga at 2.57 Å and 1 In at 2.71 Å."}, "C": {"r2SCAN_energy_eV": 0.1, "is": "Fe between the sites. Nearest to the guest are 4 As at 2.45 to 2.64 Å, 1 In at 2.70 Å and 4 Ga at 3.03 to 3.05 Å."}, "D": {"r2SCAN_energy_eV": 0.19, "is": "Fe between the sites. Nearest to the guest are 1 As at 2.45 Å, 2 Ga at 2.52 to 2.53 Å, 2 In at 2.87 Å and 4 As at 2.95 Å."}, "E": {"r2SCAN_energy_eV": 0.19, "is": "Fe between the sites. Nearest to the guest are 2 As at 2.40 Å and 1 Ga at 2.42 Å."}}, "hops": [{"hop": 1, "between": ["A", "B"], "largest_moves": "Fe by 0.8 Å", "r2SCAN_energies_along_it_eV": [0.0, 0.01, 0.05, 0.08, 0.04]}, {"hop": 2, "between": ["B", "D"], "largest_moves": "Fe by 1.3 Å", "r2SCAN_energies_along_it_eV": [0.04, 0.17, 0.34, 0.24, 0.19], "is_the_highest": true, "its_moments_or_occupations_change_on_the_way": true}], "a_sequence_of_hops_that_repeats": [1, 2, 2, 1], "at_the_highest_saddle": "Nearest to the guest are 1 As at 2.35 Å, 2 Ga at 2.41 to 2.58 Å, 2 As at 2.61 to 2.68 Å and 1 In at 2.84 Å."}, "r2SCAN_as_relaxed_by_sites_in_the_supercell_eV": {"64": 0.36, "144": 0.34, "64, for the larger cell's form and saddle": 0.36}, "structures": {"about": "The cells are the host's r²SCAN ones. The atoms are those within 4.5 Å of the guest, in Å from it, as r²SCAN relaxed them. The saddle needn't lie beside the lowest form.", "space_group": "P-4m2 (115)", "conventional_cell_ang": [[4.153, 0.0, 0.0], [0.0, 4.153, 0.0], [0.0, 0.0, 5.924]], "supercell_ang": [[12.458, 0.0, 11.847], [0.0, 12.458, 11.847], [0.0, -12.458, 11.847]], "lowest_form": ["Fe 0.00 0.00 0.00", "As 1.74 -0.61 1.50", "As -0.61 1.74 -1.50", "Ga 1.71 1.72 0.00", "As -2.47 -0.44 1.31", "As -0.45 -2.46 -1.31", "In -0.43 -0.47 3.03", "In -0.48 -0.43 -3.04", "Ga 1.68 -2.62 0.04", "Ga -2.62 1.69 -0.04", "Ga -2.57 -2.56 0.00", "As 3.74 1.64 -1.37", "As 1.64 3.75 1.37"], "highest_saddle": ["Fe 0.00 0.00 0.00", "As 0.57 0.17 2.27", "Ga 0.58 -2.19 0.81", "Ga 0.60 2.36 0.87", "As -1.58 -1.98 -0.63", "As -1.51 2.13 -0.58", "In -1.59 0.07 -2.35", "As 2.61 -1.99 -0.61", "In 2.56 0.11 -2.21", "As 2.60 2.19 -0.59", "As 0.53 0.10 -3.87", "In -1.58 0.12 3.76", "As -3.63 0.10 2.14", "Ga -3.66 -1.96 0.76", "Ga -3.63 2.16 0.77"]}, "notes_on_the_results": {"doubts": ["The search reached its limit of time before it had tried every likely hop, so a lower path is likelier than usual."]}, "warnings_in_any_run_including_those_set_aside": {"cutoff_below_recommended": "The cutoff of 420 eV is below the recommended 500 eV.", "changed_orbitals": "An atom's p, d or f electrons moved to other orbitals or atoms between two SCF runs.", "neb_electronic_states": "The barrier may be based on energies from two different electronic states.", "neb_end_point": "The last end point is at least 0.036 eV higher than another geometry on the same side of the energy maximum, so the barrier from this end point is underestimated."}, "run_times": ["a first look at one charge, with several r²SCAN relaxations side by side, in our DFT code (65 atoms): 4,895 s on 16 vCPUs (Intel Xeon).", "a stretch of the search, which is many r²SCAN relaxations and elastic bands, in our DFT code, 9 runs (65 to 145 atoms): 2,133 to 6,849 s each on 32 vCPUs (AMD EPYC).", "r²SCAN single point, in our DFT code, 4 runs (65 atoms): 100 to 223 s each on 16 vCPUs (AMD EPYC).", "r²SCAN single point, at the higher cutoff and on the finer mesh, in our DFT code, 5 runs (145 atoms): 572 to 1,881 s each on 16 vCPUs (AMD EPYC).", "relaxations in r²SCAN and then in HSE06, in our DFT code, 3 runs (65 atoms): 732 to 1,227 s each on 16 vCPUs (AMD EPYC).", "relaxations in r²SCAN and then in HSE06, in our DFT code, 3 runs (65 atoms): 819 to 1,179 s each on 32 vCPUs (AMD EPYC).", "elastic bands in r²SCAN and then in HSE06, with their ends' relaxations, in our DFT code, 4 runs (65 atoms): 2,839 to 5,060 s each on 32 vCPUs (AMD EPYC, Intel Xeon).", "HSE06 single point, in our DFT code (65 atoms): 1,018 s on 16 vCPUs (AMD EPYC).", "HSE06 single point, in our DFT code (65 atoms): 751 s on 32 vCPUs (AMD EPYC)."]}